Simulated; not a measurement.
{"material": "amorphous Hf₅₁La₂₉Sc₂₀ oxynitride with 19% N", "nominal_atomic_percent": {"Hf": 19.59, "La": 11.14, "N": 11.7, "O": 49.88, "Sc": 7.68}, "how_its_cells_were_made": "The learned potential PET-MAD-S 1.6 cooled 6 melts of about 100 atoms (starting temperature 4300 to 4500 K) at 94 to 300 K/ps, with its pressure corrected to DFT's, to 45% of their starting temperature, and then to 300 K in a few ps. VASP, in r²SCAN+rVV10 without spin, then relaxed each glass's atoms and volume at 0 K. Springs kept the hot anions from pairing. So fast a quench leaves more disorder than a real glass has, and the composition may really crystallise or unmix.", "cells": 6, "density": {"method": "The volume that VASP's r²SCAN+rVV10 gave after the learned potential's quench.", "known_error": "It was 4% from the measured density (root mean square) in 45 oxide glasses and dense films.", "g_per_cm3": 7.61}, "thermal_conductivity": {"method": "Calculated by the harmonic theory of Allen and Feldman, in r²SCAN+rVV10 without spin, by our plane-wave PAW DFT code. That relaxed each cell's atoms again at its volume, to 0.003 eV/Å, and found its force constants by perturbation theory, at 500 eV and Γ. They were interpolated to 4×4×4 wavevectors, with the long-ranged forces of the Born charges. A mode's diffusivity sums its couplings to the others by the heat flux, and we gave that sum's delta function a Gaussian's standard deviation of 1 to 1.1 meV, which is four spacings of the lower half of the modes. The modes have Bose–Einstein statistics, and the structure is frozen at every temperature. Anharmonicity, the long free paths of sound waves, any electrons' heat and a film's interfaces are left out.", "known_error": "It usually reads low, and it failed its check on films. For about 55 bulk oxide glasses at room temperature, it gave a median 0.8 of the measured value, and 0.65 to 1.1 for eight in ten. About a quarter of those were measured as diffusivities, which we multiplied by our own heat capacities. For 19 oxide and nitride films the median was 0.8 too, but that range was 0.5 to 1.6, and it predicted the changes between one laboratory's films no better than assuming none. In–Zn and In–Ga–Zn oxides read 0.45 to 0.75, and no oxide of Hf or Zr could be checked. Other temperatures are nearly unchecked, and the cold values can be much lower still, as Si₃N₄'s was at 100 K.", "numerical_tests": "In tests on three to fourteen oxide cells each, other k-points, a higher cutoff or HSE06 moved the value at 300 K by under 2%. Twice the atoms moved Al₂O₃'s by 2%, and SiO₂'s by −1 ± 8%. VASP's force constants, with our own sum, agreed within 3% in two cells.", "at_300_k_w_per_m_k": 0.767, "its_standard_error_over_the_cells": 0.01, "by_cell_at_300_k_w_per_m_k": {"1": 0.707, "2": 0.752, "3": 0.8, "4": 0.762, "5": 0.799, "6": 0.782}, "thermal_diffusivity_at_300_k_mm2_per_s": 0.327, "by_temperature_w_per_m_k": {"100 K": 0.393, "150 K": 0.536, "200 K": 0.641, "250 K": 0.715, "300 K": 0.767, "400 K": 0.831, "500 K": 0.865, "600 K": 0.885}}, "minimum_thermal_conductivity": {"method": "Cahill and Pohl's formula, for comparison, with the speeds of sound from Voigt's averages of VASP's r²SCAN+rVV10 elastic constants. For those a learned potential proposed how the ions follow a strain.", "known_error": "For about 75 oxides and nitrides, the value at 300 K was a median 1.0 times the measured one, and 0.7 to 1.6 for eight in ten. Such cells' Young's moduli average about a fifth under the measured ones, so the speeds are probably a tenth low.", "longitudinal_and_transverse_speeds_km_per_s": [4.81, 2.47], "at_300_k_w_per_m_k": 0.85, "at_high_temperature_w_per_m_k": 0.94}, "thermodynamics": {"method": "Our harmonic sums over the same r²SCAN+rVV10 modes of our DFT code, at constant volume.", "known_error": "They weren't checked against measurements. They leave out anharmonicity, expansion, the glass transition and the configurational entropy.", "heat_capacity_j_per_g_k": {"100 K": 0.137, "150 K": 0.2, "200 K": 0.248, "250 K": 0.283, "300 K": 0.308, "400 K": 0.339, "500 K": 0.356, "600 K": 0.366}, "vibrational_entropy_at_300_k_j_per_k_and_mole_of_atoms": 21.8, "zero_point_energy_mev_per_atom": 62.3}, "vibrations": {"method": "Our sums over the same harmonic r²SCAN+rVV10 modes and Allen–Feldman diffusivities of our DFT code, with the cells pooled. A participation ratio is 1 where all atoms share a mode's energy equally.", "known_error": "They weren't checked against measurements. In four cells of various glasses, VASP's wavenumbers agreed within about 5 cm⁻¹ (root mean square). So small a cell describes the lowest band poorly, and overstates a localised mode's participation ratio.", "columns": ["per cent of the modes", "their mean diffusivity in mm²/s", "per cent of the conductivity at 300 K", "their mean participation ratio at Γ", "per cent of the infrared intensity at Γ, by the Born charges of every cell"], "by_wavenumber_per_cm": {"0 to 50": [2.3, 0.75, 6.8, 0.18, 0.2], "50 to 100": [9.3, 0.465, 16.6, 0.23, 1.2], "100 to 150": [11.2, 0.376, 16.0, 0.26, 2.4], "150 to 200": [9.2, 0.295, 10.0, 0.32, 4.5], "200 to 250": [7.8, 0.238, 6.6, 0.34, 7.6], "250 to 300": [8.0, 0.251, 6.8, 0.32, 12.8], "300 to 350": [7.7, 0.284, 7.0, 0.32, 16.1], "350 to 400": [7.4, 0.3, 6.7, 0.33, 14.3], "400 to 450": [7.5, 0.317, 6.6, 0.33, 14.5], "450 to 500": [6.9, 0.307, 5.5, 0.32, 8.8], "500 to 550": [6.2, 0.294, 4.3, 0.29, 6.8], "550 to 600": [5.1, 0.3, 3.3, 0.27, 4.8], "600 to 650": [3.6, 0.271, 1.9, 0.25, 2.5], "650 to 700": [3.4, 0.224, 1.3, 0.21, 1.2], "700 to 750": [2.4, 0.145, 0.5, 0.14, 1.2], "750 to 800": [1.4, 0.067, 0.1, 0.07, 0.6], "800 to 850": [0.3, 0.012, 0.0, 0.02, 0.3], "850 to 900": [0.2, 0.034, 0.0, 0.02, 0.4]}}, "dielectric_response": {"method": "Perturbation theory in r²SCAN+rVV10 by our DFT code, on a shifted 2×2×2 mesh, with the ions' part from the harmonic modes at Γ. One soft mode can dominate that part in a cell, so these are medians over every cell.", "known_error": "These weren't themselves checked against measurements. In 356 oxide cells both constants were a median 2% above those of a method in VASP, whose static constant erred by about 25% against measured oxides. That one was 1.6 to 1.8 times too high for five of nine films with much La or Zr, and only 0.4 to 0.6 of the four highest measured constants, those of Nb₂O₅, SrTa₂O₆, LaLuO₃ and a bismuth borate.", "electronic_dielectric_constant": 4.91, "static_dielectric_constant": 23.9, "mean_born_charges_e": {"Hf": 4.69, "La": 4.26, "N": -3.16, "O": -2.62, "Sc": 3.68}}, "notes_on_the_results": {"remarks": ["2 of the 6 melts showed Bragg peaks at first, and ended amorphous only when cooled again, faster."]}, "run_times": ["r²SCAN+rVV10 relaxation, perturbation theory with a field and Allen–Feldman sums in our DFT code, 6 runs (99 to 104 atoms): 787 to 1,054 s each on 16 vCPUs (AMD EPYC)."]}